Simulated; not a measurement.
{"formula": "Rb2MnS2", "space_group": "Ibam", "property": "magnetic ground state among collinear orders", "method": {"name": "r²SCAN+rVV10", "program": "dft", "known_error": "On insulators without a U in our tests, it told rightly whether a magnet has a net moment or is an antiferromagnet in 124 of 135, missed measured ordered moments by 0.4 μB on average, and gave an order to 9 of 22 that really have none. Its competing phases and elements may have used one too. Put on one zero, their energies agreed within 0.13 meV per atom in nine of ten, but about one magnetic run in fifty ended in another state."}, "notes": ["The moments are spins alone, and a site's is that within a sphere whose radius is about 0.4 of its atom's shortest bond.", "Without a U, the gap in r²SCAN+rVV10 of a compound with moments on an open d shell can be several times too narrow."], "caution": "Some of these results are doubtful; see the notes after them.", "values": {"magnetic_order": "antiferromagnetic", "kind_of_order_is_decided_in_this_method": true, "net_moment_μB_per_formula_unit": 0.0, "site_moments_μB": {"Mn": [4.07, -4.07]}, "list_of_orders": [{"order": "spins opposed in all of the Mn–Mn pairs at 3.17 Å, all at 7.01 Å and half at 7.45 Å", "energy_meV_per_magnetic_atom": -168}, {"order": "the ground state's order (spins opposed in all of the Mn–Mn pairs at 3.17 Å, none at 7.01 Å and all at 7.45 Å)", "energy_meV_per_magnetic_atom": -168}, {"order": "spins opposed in all of the Mn–Mn pairs at 3.17 Å, none at 7.01 Å and none at 7.45 Å", "energy_meV_per_magnetic_atom": -167}, {"order": "spins opposed in half of the Mn–Mn pairs at 3.17 Å, none at 7.01 Å and half at 7.45 Å", "energy_meV_per_magnetic_atom": -84}, {"order": "parallel spins", "energy_meV_per_magnetic_atom": 0}]}, "structure": {"cell": {"a": 7.072, "b": 13.127, "c": 6.184}, "sites": [["Rb", "8j", 0.1561, 0.3516, 0], ["Mn", "4a", 0, 0, 0.25], ["S", "8j", 0.1856, 0.0997, 0]], "relaxed_in": "r²SCAN+rVV10", "starting_structure": "a measured one from the Crystallography Open Database"}, "ground_state": {"method": "r²SCAN+rVV10", "program": "dft", "energy_above_hull_meV_per_atom": 0}, "notes_on_the_results": {"notes": ["By their coarse meshes of k-points, the list's energies can be several meV off.", "Spins are opposed in all of the Mn–Mn pairs at 3.09 Å. The spins form alternating (011) layers, 2.8 Å apart.", "This is the lowest state found from eight collinear starts. The list's distances and energies, per Mn, are from rougher runs with fewer k-points, on the structure relaxed from parallel spins. With the two compared states relaxed and with the full k-points, this state lies 186 meV per Mn below parallel spins. The order that is lowest in the list has no final run to set against this one, so the pattern of the opposed spins is in doubt. The list leaves out further states, from −84 up."]}}